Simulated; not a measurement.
{"formula": "SrMg2ZnF8", "space_group": "Cmmm", "property": "large polarons", "method": {"name": "r²SCAN, by Fröhlich's model and Feynman's solution of it, from the band masses, the Born charges and the vibrations at Γ", "program": "dft", "known_error": "In our tests on six simple semiconductors and halides, the electrons' coupling lay within 20% of the value that follows from measurements in five (listed by Devreese, arXiv:cond-mat/0004497) and was half of it in CuCl (whose measured phonon we took from memory), and holes, edges of d or f bands and compounds of Pb, Bi or Po weren't tested."}, "notes": ["Masses are in electron masses, at the polar phonons' energy from each band edge, and α is the Fröhlich coupling. The model leaves out short-range forces, which can trap a carrier whatever its α.", "Here k is in the reciprocal vectors of the cell that is given.", "The remaining notes are on the crystal's structure and ground state.", "The gap of a halide in r²SCAN is typically 25 to 35% too narrow, by our tests."], "caution": "Some of these results are doubtful; see the notes after them.", "structure": {"cell": {"a": 6.798, "b": 7.033, "c": 6.505}, "sites": [["Sr", "2a", 0, 0, 0], ["Mg", "4l", 0, 0.5, 0.2646], ["Zn", "2d", 0, 0, 0.5], ["F", "4i", 0, 0.3326, 0], ["F", "4j", 0, 0.3049, 0.5], ["F", "8o", 0.2128, 0, 0.2849]], "relaxed_in": "r²SCAN", "starting_structure": "a calculated one from the Alexandria database"}, "values": {"electron_frohlich_coupling": 5.32, "electron_polaron_binding_meV": 239, "electron_polaron_mass_m_e": 2.5, "hole_frohlich_coupling": null, "hole_polaron_binding_meV": null, "hole_polaron_mass_m_e": null, "mean_longitudinal_polar_phonon_meV": 42}, "ground_state": {"method": "r²SCAN", "program": "dft", "energy_above_hull_meV_per_atom": 92, "magnetic_order": "none"}, "notes_on_the_results": {"notes": ["ε∞ is 2.08 and ε₀ is 9.52, and 1/ε∞ − 1/ε₀, as a mean over directions, is 0.371. The longitudinal polar modes that screen most lie between 12 and 72 meV. One mean stands for them only roughly.", "Electrons, at Γ: the conductivity mass is 0.55, and α uses ⟨√m⟩² = 0.55. Summed over the polar modes, α is 5.32, and with a mean phonon of 42 meV the length √(ħ/2mω) is 13.0 Å. The polaron is bound by 239 meV, and its mass is 2.5.", "Holes, at the zone-boundary point k = (0, 0, 0.5): the conductivity mass is 4.4, and α uses ⟨√m⟩² = 5.5. Summed over the polar modes, α is 16.65, and with a mean phonon of 43 meV the length √(ħ/2mω) is 4.0 Å. The polaron is bound by 1380 meV, and its mass is 30000. With the band's anisotropy, the coupling is taken to add to the polaron's mass as α = 24.63 would in a round band. By direction and band, the masses run from about 2.4 to 50 or more, so one mass stands for them only roughly. The polaron's binding and mass are unsure, since so strongly coupled a carrier may well trap itself and hop, which a large polaron's model doesn't describe. None of these numbers for the holes counts as a value, since in r²SCAN another valley at the zone-boundary point k = (0, 1, 0.5), or a flat stretch of the band, lies within 0.05 eV of their edge, and the model leaves that out."]}, "run_times": {"this_property": ["r²SCAN DFPT Γ-point phonons, permittivity and Born charges with their ground state (12 atoms, 72 k-points, further k-points of its own for the field's response): 22 s on 16 vCPUs (Intel Xeon).", "r²SCAN single point with band energies, 5 runs (12 atoms, 72 k-points): from 19 s (bands at 56 k-points) to 35 s (bands at 39 k-points) on 4 vCPUs (Intel Xeon), summing to 2.3 min.", "Together these used 15 vCPU-minutes."]}}